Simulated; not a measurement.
{"formula": "Rb2CoCrSe4", "space_group": "Fddd", "property": "altermagnetism and spin splitting", "method": {"name": "r²SCAN+rVV10", "program": "dft", "known_error": "Its classing of a given order agreed with a second analysis for all 137 antiferromagnets in our tests, so it is as sure as the calculated order and structure."}, "notes": ["The remaining notes are on the crystal's structure and ground state.", "r²SCAN's large moments can open a gap in a chalcogenide or pnictide of Fe, Co or Ni that is really a metal, as FeSe is, though a real gap may also be over twice as wide.", "r²SCAN+rVV10 can choose the wrong magnetic order, or give one to a crystal that really has none."], "structure": {"origin_choice": 2, "cell": {"a": 5.608, "b": 13.537, "c": 24.06}, "sites": [["Rb", "16g", 0.125, 0.125, 0.4448], ["Co", "8a", 0.125, 0.125, 0.125], ["Cr", "8b", 0.125, 0.125, 0.625], ["Se", "32h", 0.119, 0.2797, 0.9312]], "relaxed_in": "r²SCAN+rVV10", "starting_structure": "a calculated one from the Alexandria database"}, "values": {"is_altermagnet": false, "largest_spin_moment_within_a_sphere_μB": 2.25}, "ground_state": {"method": "r²SCAN+rVV10", "program": "dft", "energy_above_hull_meV_per_atom": 43, "magnetic_order": "antiferromagnetic"}, "notes_on_the_results": {"notes": ["In the calculated order, spins are opposed in all of the Co–Cr pairs at 2.80 Å. The real crystal's pattern can be another.", "It isn't an altermagnet, since an inversion takes one spin's atoms to the other's, which makes the two spins' bands the same at every k-point. None of the orders that were searched is one."]}}